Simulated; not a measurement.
{"formula": "SrPd", "space_group": "Cmcm", "property": "phonon-limited electrical resistivity", "method": {"name": "Harmonic phonons and their coupling to the electrons by linear response in r²SCAN, without spin–orbit coupling, and then the Boltzmann equation, whose result our own script scales to the converged plasma energy", "program": "dft", "known_error": "In our tests it gave 0.35 to 1.6 times the measured resistivities of 37 compounds, and typically 0.85 times."}, "notes": ["The mesh of phonons stands for a supercell 11 Å wide. The electrons' smearing of 0.4 eV, with which the phonons were calculated, can hide a weak charge-density wave. For the sums over the Fermi surface, the phonons and their coupling were interpolated onto a much denser mesh.", "The resistivity that is given without an axis is the inverse of the conductivity's mean over directions, the mean free path is a mean too, and the plasma energy a root mean square.", "In our tests on 20 superconductors, λ in r²SCAN was typically 1.5 times the value inferred from experiment."], "caution": "Some of these results are doubtful; see the notes after them.", "structure": {"cell": {"a": 4.244, "b": 11.335, "c": 4.514}, "sites": [["Sr", "4c", 0, 0.139, 0.25], ["Pd", "4c", 0, 0.429, 0.25]], "relaxed_in": "r²SCAN", "starting_structure": "a calculated one from the Materials Project"}, "values": {"resistivity_300K_microohm_cm": 27, "resistivity_by_axis_300K_microohm_cm": {"a": 33, "b": 31, "c": 21}, "resistivity_rise_300K_percent_per_K": 0.34, "resistivity_77K_microohm_cm": 5.8, "resistivity_of_8nm_wire_along_best_of_three_axes_300K_microohm_cm": 63, "current_weighted_mean_free_path_300K_nm": 32, "drude_lifetime_300K_fs": 48, "electronic_thermal_conductivity_by_wiedemann_franz_300K_W_per_m_K": 27, "plasma_energy_eV": 1.9, "plasma_energy_by_axis_eV": {"a": 1.8, "b": 1.9, "c": 2.1}, "root_mean_square_fermi_speed_1e6_m_per_s": 0.39, "states_of_both_spins_at_fermi_level_per_eV_per_atom": 0.26, "electron_phonon_coupling_lambda": 0.11, "transport_electron_phonon_coupling": 0.11, "phonon_energy_below_which_half_of_the_transport_coupling_lies_meV": 9.2, "phonon_energy_below_which_half_of_the_resistivity_at_77K_lies_meV": 8.7}, "ground_state": {"method": "r²SCAN", "program": "dft", "energy_above_hull_meV_per_atom": 0, "magnetic_order": "none"}, "notes_on_the_results": {"notes": ["The ground state is a semimetal, whose bands overlap by under 0.5 eV, so the values depend strongly on where the functional puts the bands' edges. Two such crystals that we compared with measurements got only about a third of their measured resistivities.", "In μΩ cm, the resistivity is 1207 times the transport coupling, λ_tr, over the square of the plasma energy in eV, times 0.99 for how fully 300 K excites the phonons, and times 0.77 for the rest: the current favours the states that scatter least, and the bands change within kT of the Fermi level. The rise with temperature and the value at 77 K are by Ziman's formula, which at 77 K lay 10 to 80% above the full Boltzmann equation in our tests.", "The wire is a square one along c, the best of three directions at right angles, whose walls scatter every electron diffusely. Wires in other directions may differ: in our two tests on cubic metals, they gave up to 7% more in NiAl, and about twice as much in ReO₃.", "The mean free path isn't scaled to the converged plasma energy, and its convergence with the mesh for the Fermi surface wasn't checked. With an eighth of the points on the mesh for the Fermi surface, the resistivity comes out 5% lower, and changes by up to 6% along single directions, and the wire's differs by 19%. That is usually mostly the coarser mesh's own error, and no error bar. The full mesh's density of states is within 3% of the converged one. There were 2 runs, in which the phonons' mesh, the k-points and the Fermi surface's mesh stood for supercells of the following widths. At 11, 34 and 91 Å, the Fermi surface wasn't well resolved, and λ was 0.099. The run at 11, 34 and 136 Å gave this result. The phonons' own mesh wasn't refined. The phonons were calculated directly at none of the wavevectors that would double the primitive cell, so an instability there could be missed."]}, "run_times": {"this_property": ["r²SCAN single point (4 atoms, 96 k-points): 5 s on 4 vCPUs (Intel Xeon 6975P-C).", "r²SCAN relaxation, 2 runs (4 atoms, 4 steps): 7 s (420 k-points) and 34 s (1,944 k-points) on 4 vCPUs.", "r²SCAN DFPT electron–phonon coupling with its ground state, Boltzmann resistivity and Eliashberg equations, 2 runs (4 atoms, 405 k-points, 15-point q-mesh): 35 min (25,920-point fine k- and q-mesh) and 51 min (7,680-point fine k- and q-mesh) on 60 vCPUs (Intel Xeon).", "Together these used 86 vCPU-hours."]}}